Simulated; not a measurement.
{"formula": "Zr2IrZn16", "space_group": "R3m", "property": "Mössbauer parameters", "of": {"nucleus": "193Ir"}, "method": {"name": "r²SCAN", "program": "dft", "known_error": "These runs use's own PAW data, which differ from the ground state's."}, "notes": ["Spin–orbit coupling is left out, which can move the gradients at and beside Ir. In our tests it moved some heavy elements' by next to nothing, and Bi's in Bi₂Se₃ by over half."], "structure": {"cell": {"a": 8.7, "c": 12.775}, "sites": [["Zr", "3a", 0, 0, 0], ["Zr", "3a", 0, 0, 0.338], ["Ir", "3a", 0, 0, 0.5586], ["Zn", "3a", 0, 0, 0.7653], ["Zn", "9b", 0.1638, 0.8362, 0.1446], ["Zn", "9b", 0.1665, 0.8335, 0.496], ["Zn", "9b", 0.1749, 0.8251, 0.8468], ["Zn", "18c", 0.0409, 0.3732, 0.3276]], "relaxed_in": "r²SCAN", "starting_structure": "a calculated one from the Alexandria database"}, "values": {"sites": {"Ir": {"isomer_shift_mm_per_s": -0.65, "quadrupole_splitting_mm_per_s": -0.77, "Vzz_1e21_V_per_m2": -4.97, "asymmetry": 0, "Vzz_axis": "along c (along its bonds to Zn and Zr)"}}}, "ground_state": {"method": "r²SCAN", "program": "dft", "energy_above_hull_meV_per_atom": 36, "magnetic_order": "none"}, "notes_on_the_results": {"notes": ["The parameters are for atoms at rest. Velocities are for the γ ray of 73 keV. The splitting has the sign of eQVzz, for the ground level's tabulated quadrupole moment Q of +751 mb (Stone, IAEA, INDC(NDS)-0833, 2021).", "By Löwdin's projections in the DFT code, Ir's d orbitals hold 8.53 electrons, and dxy + dx²−y² − (dxz + dyz)/2 − dz² is +0.07, with z along the axis of Vzz. These counts move charge from anions to cations, so they compare only between sites with like neighbours, and to about 0.03 electron. A positive imbalance makes Vzz more positive, but uneven p orbitals, which aren't counted, often outweigh it.", "The isomer shift is against Ir metal, from the density at the nucleus by a straight line that is fitted to the measured shifts of 7 sites. So few sites make the known error itself unsure, and five of them are complex ions, which we calculated in salts of our own choice."]}, "run_times": {"this_property": ["r²SCAN single point with electric field gradients (19 atoms, 864 k-points): 4.0 min on 4 vCPUs (Intel Xeon).", "r²SCAN single point with electric field gradients on a coarser k-mesh as a check (19 atoms, 400 k-points): 52 s on 4 vCPUs (Intel Xeon).", "r²SCAN single point (19 atoms, 400 k-points): 27 s on 16 vCPUs (AMD EPYC).", "Together these used 27 vCPU-minutes."]}}